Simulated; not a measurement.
{"formula": "Ce2MgSi2", "space_group": "P4/mbm", "property": "relaxed structure and formation energy", "method": {"name": "r²SCAN", "program": "dft", "known_error": "On alloys and other crystals with few anions or none in our tests, it missed measured formation enthalpies by 0.05 eV per atom and volumes by 1.5% on average."}, "notes": ["A learned potential took the relaxation's first steps, and DFT finished it. No distortion of lower symmetry was looked for, except any that an order of spins or orbitals brings, so the crystal may be unstable against one.", "The hull is built from a list of measured and predicted phases of these elements, in the same method. Most of those were relaxed by a learned potential and then loosely by DFT, which in a few left the potential's cell as it was.", "The states at the Fermi level are averaged over about 0.1 eV.", "The formation energy is relative to fcc Ce, hcp Mg and diamond Si.", "Our list of phases has no other structure of this formula, so none was compared.", "r²SCAN leaves the 4f electron of trivalent Ce at the Fermi level, which can make an insulator a metal. A partly filled 4f shell has several states in r²SCAN, and a calculation can end in one that is up to 0.1 eV per atom above the lowest.", "r²SCAN can give a metal moments that are too large, or that the real one lacks, and can choose the wrong order.", "The moment on Ce is the spin alone, without the orbital moment, which opposes the spin and is usually larger."], "caution": "Some of these results are doubtful; see the notes after them.", "values": {"formation_energy_eV_per_atom": -0.673, "energy_above_hull_meV_per_atom": 0, "cohesive_energy_eV_per_atom": 4.47, "band_gap_eV": 0.0, "states_at_fermi_level_per_eV_per_atom": 0.64, "unenhanced_sommerfeld_coefficient_mJ_per_K2_per_mol_of_atoms": 1.51, "density_g_per_cm3": 4.99, "volume_Å3_per_atom": 24.01, "magnetic_order": "ferrimagnetic", "kind_of_order_is_decided_in_this_method": false, "net_moment_μB_per_formula_unit": 0.98, "dimensions_of_bonding": 3, "is_polar": false, "nearest_neighbours_Å": {"Si–Si": 2.39, "Mg–Si": 2.98, "Ce–Si": 3.07}, "neighbours": {"Ce": "6 Si (2 at 3.07 and 4 at 3.13 Å), 4 Mg at 3.49 Å and 5 Ce (1 at 3.77 and 4 at 3.85 Å)", "Mg": "4 Si at 2.98 Å and 8 Ce at 3.49 Å", "Si": "1 Si at 2.39 Å, 2 Mg at 2.98 Å and 6 Ce (2 at 3.07 and 4 at 3.13 Å)"}, "lowest_mixture_of_other_formulas": [{"formula": "CeMgSi", "space_group": "Pnma", "share_of_atoms": 0.6, "formation_energy_eV_per_atom": -0.528, "structure_is_by_analogy": true}, {"formula": "CeSi", "space_group": "Pnma", "share_of_atoms": 0.4, "formation_energy_eV_per_atom": -0.743, "structure_is_from": "the Materials Project"}], "energy_above_that_mixture_meV_per_atom": -59}, "structure": {"cell": {"a": 7.412, "c": 4.371}, "sites": [["Ce", "4g", 0.18, 0.68, 0], ["Mg", "2b", 0, 0, 0.5], ["Si", "4h", 0.3858, 0.8858, 0.5]], "relaxed_in": "r²SCAN", "before_relaxation": {"source": "a calculated one from the Materials Project", "space_group": "P4/mbm", "cell": {"a": 7.385, "c": 4.344}, "sites": [["Ce", "4g", 0.1799, 0.6799, 0], ["Mg", "2b", 0, 0, 0.5], ["Si", "4h", 0.3854, 0.8854, 0.5]]}}, "measured": ["The measured magnetic order is antiferromagnetic, with k = (0, 0, 0), at 2 K, by neutron diffraction, on a single crystal (Valenta et al., Experimental Report 5-41-834, 2016).", "The measured ordered moment of its Ce atoms is 1.4 μB, at 2 K, by neutron diffraction, on a single crystal (Valenta et al., Experimental Report 5-41-834, 2016). In Ce the orbital moment opposes the spin and is often the larger, so the measured moment can't be compared with a calculated spin, and any nearness of the two is chance.", "The measured Néel temperature is 12.5 K, by neutron diffraction, on a single crystal (Valenta et al., Experimental Report 5-41-834, 2016).", "A real order can be non-collinear, or repeat over a longer distance than any of the few arrangements that are calculated.", "An ordered moment that is measured by neutrons includes the orbital part, and in an antiferromagnet is lowered by zero-point fluctuations of the spins, while a calculated one is the spin within a sphere."], "notes_on_the_results": {"notes": ["The relaxed crystal is itself among the listed phases, one from the Materials Project, and the Materials Project or the COD lists a sample in its space group.", "The magnetic order is undecided, since the lowest states are too close to rank with confidence."]}, "run_times": {"relaxation_and_ground_state": ["r²SCAN single point, 8 runs: from 16 s (10 atoms, 128 k-points, light settings) to 2.5 min (10 atoms, 128 k-points, spin-polarised, light settings) on 4 vCPUs (AMD EPYC), summing to 9.1 min.", "r²SCAN single point, 15 runs (spin-polarised): from 22 s (20 atoms, 4×4×4 k-mesh, light settings) to 21 min (40 atoms, 32 k-points, light settings) on 16 vCPUs, summing to 58 min.", "r²SCAN relaxation, 5 runs (spin-polarised): from 70 s (10 atoms, 160 k-points, 7 steps) to 27 min (40 atoms, 100 k-points, 4 steps) on 16 vCPUs, summing to 43 min.", "r²SCAN relaxation, 4 runs (40 atoms, spin-polarised): from 87 min (75 k-points, 6 steps) to 3.3 h (100 k-points, 4 steps) on 32 vCPUs, summing to 8.6 h.", "r²SCAN relaxation, with its SCF unconverged, 4 runs (40 atoms, spin-polarised): from 15 min to 50 min (both of those: 75 k-points) on 16 vCPUs, summing to 2.1 h.", "r²SCAN single point with band energies, with its SCF unconverged (40 atoms, 100 k-points, bands at 76 k-points, spin-polarised): 27 min on 16 vCPUs (AMD EPYC).", "r²SCAN single point with band energies (40 atoms, 100 k-points, bands at 76 k-points, spin-polarised): 46 min on 32 vCPUs (Intel Xeon).", "Together these used 368 vCPU-hours."]}}